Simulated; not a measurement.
{"formula": "Ca3PaPu2N6", "space_group": "C2/m", "property": "relaxed structure and formation energy", "method": {"name": "r²SCAN", "program": "dft", "known_error": "On compounds of Pa to Cm in our tests, with or without rVV10, it missed over 50 measured formation enthalpies by 0.07 to 0.08 eV per atom and 147 volumes by 2.2% on average."}, "notes": ["A learned potential took the relaxation's first steps, and DFT finished it. No distortion of lower symmetry was looked for, except any that an order of spins or orbitals brings, so the crystal may be unstable against one.", "The values with spin–orbit coupling rest on a further run, with no atom moved and the spins started along c. All the others leave it out. With Pa to Cm we haven't tested the coupling's effect on the formation energy against measurement, and it can differ much between functionals and between programs.", "The hull is built from a list of measured and predicted phases of these elements, in the same method. Most of those were relaxed by a learned potential and then loosely by DFT, which in a few left the potential's cell as it was.", "In our tests the cohesive energies of Th to Cm missed by up to 1 eV per atom.", "The density takes Pu's mass number as 244.", "The states at the Fermi level are averaged over about 0.1 eV.", "A label such as Ca1 counts that element's sites, in the structure's order.", "Our list of phases has no other structure of this formula, so none was compared.", "Few compounds of Pa have been made, so a missing competing phase is likelier than usual.", "A partly filled 5f shell has several states in r²SCAN, and a calculation can end in one that is up to 0.1 eV per atom above the lowest, with another gap and another ranking of the magnetic orders. In our tests, r²SCAN's volumes for metals with moments on plutonium ran from 6% too small to 10% too large.", "The moments on plutonium are the spins alone, without the orbital moment, which opposes the spin and is usually as large or larger. The real moments on plutonium, and their order, may be quite different, and in many such metals they vanish. With five 5f electrons plutonium's real moment is about 1 μB at most, and with six it is zero, so a larger spin here doesn't mean a larger real moment.", "Protactinium and plutonium have no stable isotopes, so this crystal is radioactive.", "DFT can miss strong correlation in the 5f bands of protactinium and plutonium, so the real states at the Fermi level may be quite different.", "r²SCAN can give a metal moments that are too large, or that the real one lacks, and can choose the wrong order."], "caution": "Some of these results are doubtful; see the notes after them.", "values": {"formation_energy_eV_per_atom": -1.565, "energy_above_hull_meV_per_atom": 21, "cohesive_energy_eV_per_atom": 5.55, "band_gap_eV": 0.0, "states_at_fermi_level_per_eV_per_atom": 0.36, "unenhanced_sommerfeld_coefficient_mJ_per_K2_per_mol_of_atoms": 0.86, "density_g_per_cm3": 8.29, "volume_Å3_per_atom": 15.41, "magnetic_order": "ferromagnetic", "kind_of_order_is_decided_in_this_method": false, "net_moment_μB_per_formula_unit": 9.0, "formation_energy_with_spin_orbit_eV_per_atom": -1.59, "band_gap_with_spin_orbit_eV": 0.0, "states_at_fermi_level_with_spin_orbit_per_eV_per_atom": 0.4, "dimensions_of_bonding": 3, "is_polar": false, "nearest_neighbours_Å": {"Pa–N": 2.32, "Pu–N": 2.41, "Ca–N": 2.55}, "neighbours": {"Ca1": "6 N (4 at 2.58 and 2 at 2.65 Å) [CaN₆ octahedron, angles 84 to 96°]", "Ca2": "6 N (2 at 2.55, 2 at 2.57 and 2 at 2.64 Å) [CaN₆ octahedron, angles 84 to 95°]", "Pa": "6 N (2 at 2.32 and 4 at 2.35 Å), 6 Ca (4 at 3.50 and 2 at 3.52 Å) and 6 Pu (4 at 3.53 and 2 at 3.54 Å) [PaN₆ octahedron, angles 86 to 94°]", "Pu": "6 N (2 at 2.41, 2 at 2.42 and 2 at 2.44 Å), 6 Ca (4 at 3.50 and 2 at 3.52 Å), 3 Pu (1 at 3.51 and 2 at 3.54 Å) and 3 Pa (2 at 3.53 and 1 at 3.54 Å) [PuN₆ octahedron, angles 82 to 97°]", "N1": "1 Pa at 2.32 Å, 2 Pu at 2.44 Å and 3 Ca (2 at 2.55 and 1 at 2.65 Å)", "N2": "1 Pa at 2.35 Å, 2 Pu at 2.41 and 2.42 Å and 3 Ca (1 at 2.57, 1 at 2.58 and 1 at 2.64 Å)"}, "shortest_distances_of_other_pairs_Å": {"Ca–Ca": 3.53}, "lowest_mixture_of_other_formulas": [{"formula": "Ca2PaN3", "space_group": "Fddd", "share_of_atoms": 0.5, "formation_energy_eV_per_atom": -1.677, "structure_is_by_analogy": true}, {"formula": "CaPu3N4", "space_group": "P2/c", "share_of_atoms": 0.333, "formation_energy_eV_per_atom": -1.52, "structure_is_by_analogy": true}, {"formula": "CaPuN2", "space_group": "R-3m", "share_of_atoms": 0.167, "formation_energy_eV_per_atom": -1.448, "structure_is_from": "Alexandria"}], "energy_above_that_mixture_meV_per_atom": 21}, "structure": {"cell": {"a": 6.13, "b": 10.581, "c": 6.046, "beta": 109.42}, "sites": [["Ca", "2a", 0, 0, 0], ["Ca", "4g", 0, 0.3332, 0], ["Pa", "2d", 0, 0.5, 0.5], ["Pu", "4h", 0, 0.1659, 0.5], ["N", "4i", 0.2559, 0, 0.7221], ["N", "8j", 0.236, 0.3376, 0.7189]], "relaxed_in": "r²SCAN", "before_relaxation": {"source": "a calculated one from the Alexandria database", "space_group": "C2/m", "cell": {"a": 6.117, "b": 10.596, "c": 6.042, "beta": 109.7}, "sites": [["Ca", "2a", 0, 0, 0], ["Ca", "4g", 0, 0.3316, 0], ["Pa", "2d", 0, 0.5, 0.5], ["Pu", "4h", 0, 0.1665, 0.5], ["N", "4i", 0.2442, 0, 0.7147], ["N", "8j", 0.2355, 0.3363, 0.7153]]}}, "notes_on_the_results": {"notes": ["Through its 6 N, each Ca shares edges with 6 Ca, 2 Pa and 4 Pu, and corners with 2 Pa and 4 Pu. Through its 6 N, Pa shares edges with 6 Ca and 6 Pu, and corners with 6 Ca. Through its 6 N, Pu shares edges with 6 Ca, 3 Pa and 3 Pu, and corners with 6 Ca.", "The formation energy is relative to fcc Ca, tetragonal Pa, distorted δ-Pu (not its usual form, antiferromagnetic in r²SCAN, unlike the real metal) and N₂ molecules.", "The magnetic order is undecided, since the lowest states are too close to rank with confidence."]}, "run_times": {"relaxation_and_ground_state": ["The learned potential PET-OMat, first guess at the structure, which DFT may not use (12 atoms): 11 s on 4 vCPUs (AMD EPYC).", "r²SCAN single point (12 atoms, 60 k-points, spin-polarised): 91 s on 4 vCPUs (Intel Xeon).", "r²SCAN single point, 18 runs (spin-polarised): from 27 s (12 atoms, 192 k-points, light settings) to 14 min (48 atoms, 128 k-points) on 16 vCPUs, summing to 78 min.", "r²SCAN relaxation, 6 runs (spin-polarised): from 3.6 min (24 atoms, 108 k-points, 8 steps) to 20 min (48 atoms, 60 k-points, 8 steps) on 16 vCPUs, summing to 59 min.", "r²SCAN single point with band energies, 2 runs (12 atoms, 8×8×8 k-mesh, spin-polarised): 1.9 min (bands at 15 k-points) and 2.9 min (bands at 354 k-points) on 16 vCPUs (Intel Xeon).", "r²SCAN single point with density of states (12 atoms, 5×5×5 k-mesh, 10×10×10 k-mesh for the density of states, spin-polarised): 82 s on 16 vCPUs (Intel Xeon).", "r²SCAN+SOC single point with density of states (12 atoms, 5×5×5 k-mesh, 10×10×10 k-mesh for the density of states): 6.8 min on 16 vCPUs (Intel Xeon).", "Together these used 40 vCPU-hours."]}}